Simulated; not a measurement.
{"formula": "Y2W3O12", "space_group": "Pbcn", "property": "doping limits", "method": {"name": "r²SCAN supercells of the charged native defects, at one k-point, corrected for their size, and set against HSE06's band edges", "program": "VASP 6.6.1, with our DFT code for the band edges and the permittivity, and pydefect 0.10.1 for the correction", "known_error": "Where two crystals' limits differed by 0.75 eV or more, the one with the lower value had reached the higher measured carrier density in 26 of 26 p-type pairs, mostly against three oxides, and 36 of 47 n-type ones, and in wide gaps the limits can be too hopeful by 0.7 eV or more."}, "notes": ["The limits are from vacancies of Y, W and O; the vacancy of a whole WO₄ ion; interstitial Y, W and O; the antisites O on Y, O on W, Y on O, W on O, W on Y and Y on W. Of the sites of O, only three were calculated. Net charges are in brackets, with any spin. With its electrons paired, each is taken at its usual charges, or, if it has none, at growing charges of both signs, up to one that is too great for it, and beyond 4 only as far as its ions' full charges lead. Unpaired electrons are tried where one of those states has a level for them. A listed state needn't be the defect's stable one anywhere in the gap, and at a high charge may include carriers that the host traps beside it. No molecular ion was calculated as an interstitial. The supercell has 68 atoms, and its images lie 10.1 Å apart. There, at one mean-value k-point, away from Γ, VASP relaxed 121 defect structures with PBEsol, and then, with r²SCAN, each defect's best at each charge that it held. A relaxation stops, often at its first step in the second functional, once it is predicted to gain under 4 meV more in the first or 8 meV in the second, and that gain is counted. One that runs out of steps may have up to 50 meV left. The size correction (after Kumagai and Oba) uses a static permittivity of 5.9 to 6.3 by axis.", "A limit is the Fermi level at which the first of these native defects costs nothing, and says nothing of whether a dopant dissolves or is shallow.", "The remaining notes are on the crystal's structure and ground state.", "A real form can lie above another if it is made at high pressure or temperature. DFT can also misrank two forms, as r²SCAN puts rutile above anatase, and hcp Co above bcc.", "In a wide-gap oxide of Ti, V, Nb, Ta, Mo or W, the gap in r²SCAN is typically 0 to 15% below the measured edge of absorption, by our tests."], "caution": "The crystal's structure or ground state is in some doubt; see the notes after the results.", "values": {"host_band_gap_eV": 6.16, "p_type_limit_above_valence_band_eV": null, "n_type_limit_below_conduction_band_eV": null, "growth_for_these_limits": "the best for each doping"}, "structure": {"cell": {"a": 14.05, "b": 10.05, "c": 10.158}, "sites": [["Y", "8d", 0.1179, 0.2508, 0.032], ["W", "4c", 0, 0.5256, 0.25], ["W", "8d", 0.143, 0.1085, 0.3844], ["O", "8d", 0.0329, 0.1802, 0.431], ["O", "8d", 0.0616, 0.3727, 0.8646], ["O", "8d", 0.0831, 0.4232, 0.1662], ["O", "8d", 0.139, 0.0658, 0.9121], ["O", "8d", 0.1627, 0.1394, 0.2145], ["O", "8d", 0.236, 0.18, 0.4794]], "relaxed_in": "r²SCAN", "starting_structure": "a calculated one from the Materials Project"}, "ground_state": {"method": "r²SCAN", "program": "our DFT code", "energy_above_hull_meV_per_atom": 17, "magnetic_order": "none"}, "notes_on_the_results": {"notes": ["Aligned by the mean electrostatic potential, HSE06's valence-band top lies 0.71 eV below r²SCAN's, and its conduction-band bottom 0.42 eV above r²SCAN's, whose gap is 5.02 eV with the supercell's settings. These values leave out spin–orbit coupling, which narrows the ground state's gap by 0.02 eV. HSE06 can make a gap this wide too narrow, and both limits too hopeful. In our tests the limits were up to 0.7 eV too hopeful in main-group oxides and nitrides, and the gaps fell shortest in salts, while those of titanates and a tantalate were about right. The chemical potentials are bounded by the crystal's competing phases, calculated in our DFT code with r²SCAN at 0 K, and by O₂ at 1000 K and 1 bar, with free energies from CODATA and the NIST-JANAF tables. Any lower form of its own formula is ignored.", "p-type limit: not settled, since a calculation gave no energy for interstitial W (6+) and the whole cell rearranged around one form of Y on O (5+), which might pin first. The structures that did settle put it at 1.60 eV or more, counted from the valence-band top into the gap. With the Fermi level at that value, interstitial Y (3+) costs nothing. This is with chemical potentials, counted from the elements at 0 K, of −8.69 eV for Y, −5.95 eV for W and −1.10 eV for O, in equilibrium with O₂ gas at 1000 K and 1 bar and solid WO₃ from the Materials Project.", "In that growth, with the Fermi level at the valence-band top, the formation energies, in the order in which the donors would pin it, are −4.79 eV for interstitial Y (3+), −4.24 eV for W on Y (3+), −2.75 eV for the O vacancy (2+), −2.75 eV for the WO₄ vacancy (2+), −2.21 eV for W on Y (2+, spin 1/2), −5.39 eV for Y on O (5+), −3.48 eV for Y on O (4+, spin 1/2), −1.32 eV for interstitial Y (2+, spin 1/2), −1.04 eV for Y on O (3+), 1.48 eV for W on O (5+, spin 1/2), 1.93 eV for W on O (4+, spin 1), 0.97 eV for the O vacancy (+, spin 1/2), 3.87 eV for W on O (3+, spin 1/2), 2.83 eV for Y on O (2+, spin 1/2), 6.50 eV for W on O (2+, spin 1), 6.95 eV for O on W (2+, spin 1), 8.03 eV for O on Y (2+, spin 3/2), 7.30 eV for Y on O (+, spin 1), 8.23 eV for O on W (+, spin 1/2), 8.62 eV for O on Y (+, spin 1) and 9.97 eV for W on O (+, spin 1/2). For a lower form of O on Y (+, spin 1), O on Y (3+), O on W (4+), a lower form of Y on O (4+, spin 1/2), W on O (6+) and W on O (8+) there is only a rough estimate from PBEsol, by which each would pin the Fermi level later. Interstitial Y (3+) has 6 O at 2.22 to 2.45 Å, and 2 O atoms have moved 0.6 to 0.7 Å towards it.", "n-type limit: not settled, since a calculation gave no energy for the W vacancy (6−), which might pin first. The structures that did settle put it at 0.75 eV or more, counted from the conduction-band bottom into the gap. With the Fermi level at that value, interstitial O (2−) costs nothing. This is with chemical potentials, counted from the elements at 0 K, of −6.63 eV for Y, −1.92 eV for W and −2.45 eV for O, in equilibrium with solid Y₂WO₆ from the Materials Project and solid W₉O₂₆ (structure by analogy). The limit depends on how stable solid W₉O₂₆ really is, for which only a predicted structure was used.", "In that growth, with the Fermi level at the conduction-band bottom, the formation energies, in the order in which the acceptors would pin it, are −1.50 eV for interstitial O (2−), −1.19 eV for the Y vacancy (3−), 1.43 eV for Y on W (3−), 2.23 eV for O on Y (3−), 0.81 eV for interstitial O (−, spin 1/2), 2.69 eV for the Y vacancy (2−, spin 1/2), 3.73 eV for Y on W (2−, spin 1/2), 7.85 eV for O on W (4−), 8.93 eV for W on O (4−), 4.62 eV for O on Y (2−, spin 1/2), 8.07 eV for Y on O (3−), 8.18 eV for O on W (3−, spin 1/2), 8.29 eV for W on O (3−, spin 1/2), 7.68 eV for Y on O (2−, spin 1/2), 8.31 eV for W on O (2−), 10.10 eV for O on W (2−), 8.02 eV for Y on O (−, spin 1), 8.44 eV for O on Y (−), 8.51 eV for W on O (−, spin 1/2) and 12.72 eV for O on W (−, spin 1/2). Where a defect costs more at a greater charge, by these energies it never takes that charge with the Fermi level in the gap. For O on Y (5−), a lower form of O on W (4−), O on W (6−) and a lower form of Y on O (3−) there is only a rough estimate from PBEsol, by which each would pin the Fermi level later. Interstitial O (2−) has 2 W at 2.05 to 2.17 Å and 1 Y at 2.34 Å, and one O atom has moved 0.9 Å away from it.", "O on W (3+) is left out, since it doesn't hold that charge here, and takes electrons from the valence band or from distant atoms. O on W (8−) and O on W (7−) are left out, since each doesn't hold that charge here, and gives electrons to the conduction band or to distant atoms. Whether a defect holds a charge was tested only in PBEsol or r²SCAN, so a state that is left out might be held with the Fermi level between r²SCAN's band edge and HSE06's. One of the runs for O on W (4−) gave no usable energy, so a cheaper form may have been missed.", "The remaining notes are on the crystal's structure and ground state.", "The crystal lies 17 meV per atom above another structure of this formula, one built by analogy in space group C2/c."]}, "run_times": {"this_property": ["Our DFT code, r²SCAN single point (68 atoms, 8 k-points): 15 s on 16 vCPUs (AMD EPYC).", "Our DFT code, HSE06 single point with band energies (68 atoms, 4 k-points, bands at 3 k-points): 12 min on 32 vCPUs (AMD EPYC).", "Our DFT code, r²SCAN single point with band energies (68 atoms, 18 k-points, bands at 4 k-points): 21 s on 16 vCPUs (AMD EPYC).", "Our DFT code, r²SCAN DFPT Γ-point phonons, permittivity and Born charges with their ground state (68 atoms, 8 k-points, further k-points of its own for the field's response): 7.8 min on 16 vCPUs (AMD EPYC).", "pydefect, finite-size charge corrections, 166 runs: 2 to 5 s each on 4 vCPUs, summing to 7.4 min.", "Its runs, timed or not, include those on the perfect crystal, and any on an element, but not those behind its hull of competing phases."]}}